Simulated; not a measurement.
{"formula": "Sr3N2", "space_group": "R-3", "property": "phonon spectrum", "method": {"name": "harmonic phonons by finite displacements in r²SCAN", "program": "The DFT code for the forces and phonopy 4.13 for the interpolation, with our own scripts for the force constants and sums", "known_error": "In our tests on crystals that r²SCAN makes metals without moments, the entropy at 298 K was typically 2% from the measured one and at worst 13% too low (13 crystals), the highest optical frequency at Γ, without any longitudinal shift, typically 4% and at worst 14% (14), and the zone's boundary wasn't tested."}, "notes": ["The force constants are from frozen waves at 4 distinct wavevectors, on a superlattice that is at least 13 Å across.", "The electrons are smeared by 0.15 eV, which weakens any anomaly that comes from the Fermi surface.", "The sums over the modes are given whether or not the crystal survives to each temperature, and leave out anharmonicity, thermal expansion and the electrons' part.", "The k-points can move a metal's low modes far: in our tests a denser mesh raised one by half in one metal, and made a large imaginary one real in another.", "An instability that the Fermi surface causes between the calculated wavevectors could be missed, as could a weak one to a uniform strain.", "The Debye temperature is that of a Debye spectrum with the same mean frequency, and can lie far from the usual one, which rests on the sound waves.", "The dispersion's lines are in the reciprocal axes of the conventional cell, and run from Γ up to the wave that doubles the primitive cell. A point with * is interpolated, which is least sure for the lowest branches, and can make a real mode imaginary.", "Wavevectors q are in the reciprocal axes of the conventional cell."], "caution": "Some of these results are doubtful; see the notes after them.", "structure": {"cell": {"a": 6.622, "c": 18.857}, "sites": [["Sr", "18f", 0.0124, 0.3084, 0.0954], ["N", "3a", 0, 0, 0], ["N", "3b", 0, 0, 0.5], ["N", "6c", 0, 0, 0.1885]], "relaxed_in": "r²SCAN", "starting_structure": "a calculated one from the Alexandria database"}, "values": {"has_imaginary_modes": false, "highest_frequency_cm-1": 431, "optical_frequencies_at_gamma_cm-1": [95, 95, 104, 104, 118, 118, 123, 124, 159, 166, 171, 171, 172, 172, 194, 232, 232, 232, 257, 262, 285, 285, 361, 361, 369, 369, 411], "frequencies_at_zone_boundary_cm-1": {"q = (0, 0, 3/2)": [41, 41, 83, 93, 93, 108, 109, 109, 117, 117, 123, 162, 164, 164, 167, 167, 172, 173, 226, 242, 242, 251, 284, 284, 356, 356, 362, 371, 371, 405], "q = (1/2, 0, 1/2)": [55, 72, 74, 78, 97, 99, 102, 113, 115, 123, 124, 127, 150, 154, 163, 169, 184, 186, 226, 252, 257, 266, 272, 284, 301, 313, 369, 402, 413, 422], "q = (0, 1/2, 1)": [59, 75, 81, 88, 97, 101, 105, 107, 110, 119, 126, 129, 146, 156, 159, 169, 178, 189, 216, 224, 246, 265, 281, 295, 297, 333, 354, 402, 409, 430]}, "dispersion_cm-1": {"(ζ, 0, 0)": {"ζ = 0": [0, 0, 0, 95, 95, 104, 104, 118, 118, 123, 124, 159, 166, 171, 171, 172, 172, 194, 232, 232, 232, 257, 262, 285, 285, 361, 361, 369, 369, 411], "ζ = 3/4*": [50, 59, 76, 91, 96, 101, 106, 110, 113, 118, 130, 141, 152, 161, 166, 168, 180, 182, 227, 237, 246, 257, 283, 294, 315, 321, 365, 389, 405, 413], "ζ = 3/2": [59, 75, 81, 88, 97, 101, 105, 107, 110, 119, 126, 129, 146, 156, 159, 169, 178, 189, 216, 224, 246, 265, 281, 295, 297, 333, 354, 402, 409, 430]}, "(ζ, ζ, 0)": {"ζ = 0": [0, 0, 0, 95, 95, 104, 104, 118, 118, 123, 124, 159, 166, 171, 171, 172, 172, 194, 232, 232, 232, 257, 262, 285, 285, 361, 361, 369, 369, 411], "ζ = 1/3*": [68, 72, 79, 82, 86, 89, 103, 106, 109, 124, 130, 134, 158, 162, 164, 167, 170, 179, 226, 235, 255, 272, 279, 283, 311, 318, 339, 412, 417, 429], "ζ = 1/2": [59, 75, 81, 88, 97, 101, 105, 107, 110, 119, 126, 129, 146, 156, 159, 169, 178, 189, 216, 224, 246, 265, 281, 295, 297, 333, 354, 402, 409, 430]}, "(0, 0, ζ)": {"ζ = 0": [0, 0, 0, 95, 95, 104, 104, 118, 118, 123, 124, 159, 166, 171, 171, 172, 172, 194, 232, 232, 232, 257, 262, 285, 285, 361, 361, 369, 369, 411], "ζ = 3/4*": [28, 28, 55, 96, 96, 101, 101, 113, 122, 122, 126, 159, 164, 164, 170, 172, 172, 185, 229, 237, 237, 251, 285, 285, 312, 357, 357, 372, 372, 413], "ζ = 3/2": [41, 41, 83, 93, 93, 108, 109, 109, 117, 117, 123, 162, 164, 164, 167, 167, 172, 173, 226, 242, 242, 251, 284, 284, 356, 356, 362, 371, 371, 405]}}, "density_of_states": {"bin_width_cm-1": 25, "percent_of_modes": [0, 2, 5, 11, 16, 7, 12, 6, 1, 7, 5, 7, 4, 3, 3, 3, 6, 1]}, "mean_frequency_cm-1": 198, "mean_frequency_by_element_cm-1": {"Sr": 129, "N": 302}, "debye_temperature_of_the_mean_frequency_K": 380, "widest_gap_cm-1": 22, "branch_groups": [{"branches": 18, "range_cm-1": [0, 194], "kinetic_energy_percent": {"Sr": 96}}, {"branches": 12, "range_cm-1": [216, 431], "kinetic_energy_percent": {"N": 94}}], "zero_point_energy_meV_per_atom": 36.8, "vibrational_free_energy_meV_per_atom": {"50 K": 36, "100 K": 33, "200 K": 16, "298 K": -12, "600 K": -138, "1000 K": -364}, "vibrational_entropy_J_per_K_mol_atoms": {"50 K": 3.2, "100 K": 10.3, "200 K": 22.5, "298 K": 31.2, "600 K": 47.7, "1000 K": 60.3}, "isochoric_heat_capacity_J_per_K_mol_atoms": {"50 K": 6.5, "100 K": 14.1, "200 K": 20.6, "298 K": 22.7, "600 K": 24.4, "1000 K": 24.7}, "isochoric_specific_heat_at_298_K_J_per_g_K": 0.391, "mean_on_site_force_constant_N_per_m": {"Sr": 99, "N": 81}, "rms_displacement_along_one_axis_at_298_K_Å": {"Sr": 0.096, "N": 0.108}, "rms_displacement_along_one_axis_at_0_K_Å": {"Sr": 0.042, "N": 0.068}, "rms_displacement_by_axis_at_298_K_Å": {"Sr": {"c": 0.102, "perpendicular to c": 0.093}, "N": {"c": 0.116, "perpendicular to c": 0.104}}}, "ground_state": {"method": "r²SCAN", "program": "dft", "energy_above_hull_meV_per_atom": 49, "magnetic_order": "none"}, "notes_on_the_results": {"notes": ["The zone's boundary is listed only where a wave doubles the cell. The softest mode there has 93% of its kinetic energy on Sr, and moves the atoms mostly perpendicular to c.", "It's calculated as a metal, without LO–TO splitting, so if the real crystal has a gap, the top of each band of modes may be too low.", "The remaining notes are on the crystal's structure and ground state.", "Another structure of this formula, one from the Materials Project in space group Ia-3, lies 29 meV per atom below the crystal.", "The ground state's bands, in r²SCAN, touch or overlap only slightly, and that functional can close a real gap."]}, "run_times": {"this_property": ["r²SCAN single point, 51 runs: from 11 s (10 atoms, 288 k-points) to 83 s (20 atoms, 144 k-points) on 16 vCPUs, summing to 34 min.", "phonopy, phonon spectrum and thermal properties from given force constants (10 atoms): 2 s on 4 vCPUs (AMD EPYC).", "phonopy, phonon density of states from given force constants (10 atoms): 2 s on 4 vCPUs (AMD EPYC).", "phonopy, phonon dispersion from given force constants (10 atoms): 2 s on 4 vCPUs (AMD EPYC).", "Together these used 9.1 vCPU-hours."]}}